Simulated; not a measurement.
{"formula": "Hf6In5Sb", "space_group": "Cmmm", "property": "plasma frequency and Fermi velocity", "method": {"name": "r²SCAN", "program": "The DFT code and BoltzTraP2 26.3.1", "known_error": "In our tests on 28 metals, its plasma frequencies missed the measured ones by 13% in the median and were mostly too high, most of all in the magnets Fe and FeSn, at 1.7 and 2.6 times the measured."}, "notes": ["BoltzTraP2 interpolated the bands from 2418 irreducible k-points. The sums over the Fermi surface are at 300 K, without spin–orbit coupling. The plasma frequency is Drude's, unscreened. All electrons are taken to have one mean free path λ, which isn't calculated. Correlations that make electrons heavier are left out."], "values": {"plasma_frequency_eV": 4.46, "rms_fermi_velocity_1e5_m_per_s": 5.62, "resistivity_times_mean_free_path_1e-16_ohm_m2": 14.8, "lowest_plasma_frequency_eV": 3.26, "highest_plasma_frequency_eV": 4.98, "resistivity_times_mean_free_path_along_best_axis_1e-16_ohm_m2": 11.9, "resistivity_times_mean_free_path_along_worst_axis_1e-16_ohm_m2": 24.3}, "structure": {"cell": {"a": 4.397, "b": 13.315, "c": 8.791}, "sites": [["Hf", "4k", 0, 0, 0.256], ["Hf", "8n", 0, 0.3341, 0.2495], ["In", "2b", 0.5, 0, 0], ["In", "4i", 0, 0.1659, 0], ["In", "4j", 0, 0.1734, 0.5], ["Sb", "2c", 0.5, 0, 0.5]], "relaxed_in": "r²SCAN", "starting_structure": "a calculated one from the Alexandria database"}, "ground_state": {"method": "r²SCAN", "program": "dft", "energy_above_hull_meV_per_atom": 84, "magnetic_order": "none"}, "notes_on_the_results": {"notes": ["The plasma frequency is 4.98 eV along a, 4.93 along b and 3.26 along c, with a root mean square of 4.46. On their own k-mesh, these sums have 0.52 states per eV and atom at the Fermi level.", "The resistivity times λ is 11.9 × 10⁻¹⁶ Ω m² along a, 12.9 along b and 24.3 along c, with a harmonic mean of 14.8."]}, "run_times": {"this_property": ["r²SCAN single point with band energies, 10 runs (12 atoms, 162 k-points): from 23 s (bands at 66 k-points) to 83 s (bands at 941 k-points) on 16 vCPUs, summing to 8.1 min.", "BoltzTraP2, band interpolation and Boltzmann transport, 5 runs (12 atoms, 9 bands): from 4 s (66 irreducible k-points) to 32 s (2,418 irreducible k-points) on 4 vCPUs (Intel Xeon), summing to 54 s.", "Together these used 2.2 vCPU-hours."]}}